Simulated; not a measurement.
{"formula": "Mg3(BO3)2", "space_group": "Pnnm", "property": "lattice thermal conductivity", "of": {"temperature_K": 600}, "method": {"name": "the phonons' Boltzmann equation with three-phonon, four-phonon and isotope scattering, and wave-like tunnelling between branches, on forces from r²SCAN", "program": "The DFT code, phono3py 4.13 and FourPhonon 1.3, with our own scripts for the force constants", "known_error": "In our test of r²SCAN near 300 K on 44 crystals that are bonded in three dimensions, it lay typically 13% above single crystals' measured values and 50% above polycrystals', and one in ten was off by a factor of 2."}, "notes": ["The conductivity is a mean over directions, for the perfect lattice as it is at 0 K, whether or not that survives to this temperature.", "The force constants were fitted to the forces in 64 randomly displaced supercells, with Born charges found by perturbation theory with r²SCAN.", "The strongest bonds set the cubic forces' share, which says little of a loosely held atom.", "The carriers' medians are weighted by the heat that each mode carries, and that of the free path needn't be the product of the other two. These medians follow whichever modes still carry the heat, so more scattering can raise them.", "Branches are counted from the lowest at each wavevector.", "The phonons' mesh has 315 wavevectors, and a listed mode's share of the heat is that of all its equivalent wavevectors together. The modes nearest Γ also stand for the longer waves that the mesh misses, so their shares, and those of the lowest frequencies, depend on the mesh.", "Tunnelling between branches is in the conductivity, and is left out of the shares of the heat and of the medians.", "The grains' walls are taken to scatter every phonon. The values by axis within one grain have the bulk crystal's tunnelling.", "An element's sites are numbered in the order in which the structure lists them.", "Wavevectors q are in the reciprocal axes of the conventional cell.", "The remaining notes are on the crystal's structure and ground state.", "The gap in r²SCAN is typically 20 to 30% too narrow, by our tests."], "structure": {"cell": {"a": 4.499, "b": 5.39, "c": 8.411}, "sites": [["Mg", "2a", 0, 0, 0], ["Mg", "4f", 0, 0.5, 0.1867], ["B", "4g", 0.4539, 0.2555, 0], ["O", "4g", 0.2508, 0.6793, 0], ["O", "8h", 0.2019, 0.7044, 0.3609]], "relaxed_in": "r²SCAN", "starting_structure": "a measured one from the Crystallography Open Database"}, "values": {"conductivity_W_per_m_K": 5.9, "conductivity_by_axis_W_per_m_K": {"a": 6.6, "b": 6.1, "c": 5.1}, "isotopically_pure_conductivity_W_per_m_K": 6.1, "conductivity_in_100_nm_grains_W_per_m_K": 5.1, "conductivity_by_axis_within_one_100_nm_grain_W_per_m_K": {"a": 5.7, "b": 5.3, "c": 4.2}, "frequency_below_which_heat_is_carried_in_100_nm_grains_cm-1": {"50%": 146, "90%": 305}, "percent_of_heat_by_the_lowest_three_branches_in_100_nm_grains": 58, "lattice_thermal_diffusivity_mm2_per_s": 1.6, "isochoric_heat_capacity_MJ_per_m3_K": 3.8, "heat_carriers": {"median_free_path_nm": 11, "median_speed_km_per_s": 4.8, "median_lifetime_ps": 2.0, "percent_of_heat_capacity_that_carries_half_the_heat": 1.2}, "frequency_below_which_heat_is_carried_cm-1": {"50%": 131, "90%": 282}, "percent_of_heat_by_frequency_cm-1": {"0 to 100": 35, "100 to 150": 24, "150 to 200": 18, "200 to 250": 10, "250 to 300": 5, "300 to 350": 2, "350 to 400": 1, "400 to 450": 1, "over 450": 4}, "percent_of_heat_by_branch": {"1": 17, "2": 24, "3": 23, "4": 6, "5": 6, "6": 2, "7 to 66": 21}, "modes_that_carry_the_most_heat": [{"branch": 2, "at": "q = (1/9, 0, 1/5)", "equivalent_wavevectors": 4, "frequency_cm-1": 67, "speed_km_per_s": 5.7, "lifetime_ps": 13, "percent_of_heat": 3.1}, {"branch": 3, "at": "q = (1/9, 0, 0)", "equivalent_wavevectors": 2, "frequency_cm-1": 84, "speed_km_per_s": 9.9, "lifetime_ps": 6.3, "percent_of_heat": 2.8}, {"branch": 3, "at": "q = (0, 0, 1/5)", "equivalent_wavevectors": 2, "frequency_cm-1": 73, "speed_km_per_s": 9.0, "lifetime_ps": 8.0, "percent_of_heat": 2.8}, {"branch": 3, "at": "q = (0, 1/7, 0)", "equivalent_wavevectors": 2, "frequency_cm-1": 77, "speed_km_per_s": 8.6, "lifetime_ps": 6.6, "percent_of_heat": 2.4}, {"branch": 2, "at": "q = (1/9, 1/7, 0)", "equivalent_wavevectors": 4, "frequency_cm-1": 68, "speed_km_per_s": 5.5, "lifetime_ps": 9.6, "percent_of_heat": 2.4}, {"branch": 1, "at": "q = (1/9, 1/7, 1/5)", "equivalent_wavevectors": 8, "frequency_cm-1": 77, "speed_km_per_s": 5.2, "lifetime_ps": 6.0, "percent_of_heat": 2.3}, {"branch": 3, "at": "q = (0, 1/7, 1/5)", "equivalent_wavevectors": 4, "frequency_cm-1": 97, "speed_km_per_s": 7.9, "lifetime_ps": 3.9, "percent_of_heat": 2.0}, {"branch": 3, "at": "q = (1/9, 1/7, 1/5)", "equivalent_wavevectors": 8, "frequency_cm-1": 124, "speed_km_per_s": 8.1, "lifetime_ps": 2.0, "percent_of_heat": 1.9}], "heat_capacity_weighted_anharmonic_linewidth_percent_of_frequency": 2.8, "cubic_forces_at_classical_thermal_displacements_percent_of_harmonic": 19, "four_phonon_percent_of_heat_carrying_phonons_scattering": 10, "tunnelling_percent_of_conductivity": 13}, "ground_state": {"method": "r²SCAN", "program": "dft", "energy_above_hull_meV_per_atom": 0, "magnetic_order": "none"}, "notes_on_the_results": {"notes": ["The conductivity would be 10% higher without four-phonon scattering, and unchanged in the relaxation-time approximation.", "Our own correction for the longest sound waves, which phono3py's mesh samples poorly, gives 11% of the conductivity.", "Tunnelling isn't calculated again for the mean values without four-phonon scattering, with one isotope of each element and in grains, but is held at 0.79 W/(m K).", "By the fitted force constants, the lowest optical mode at Γ is 156 cm⁻¹, moving the atoms mostly along b, with 59% of its kinetic energy on O (33% on O2 and 26% on O1), 28% on Mg (19% on Mg1) and 13% on B; and the lowest mode of the waves that double the cell, at q = (0, 0, 1/2), is 87 cm⁻¹, moving the atoms mostly along b, with 51% of its kinetic energy on O (33% on O2 and 18% on O1), 39% on Mg (25% on Mg2 and 14% on Mg1) and 11% on B.", "A separate calculation of its harmonic spectrum, by frozen waves, found no imaginary mode at its own wavevectors."]}, "run_times": {"this_property": ["Drawing of randomly displaced supercells: 2 s on 4 vCPUs (AMD EPYC).", "r²SCAN single point, 66 runs: from 7 s (88 atoms, 4 k-points) to 21 s (110 atoms, 2×2×2 k-mesh) on 16 vCPUs, summing to 14 min.", "r²SCAN single point, 2 runs (66 atoms, 6 k-points): 16 to 18 s each on 4 vCPUs (AMD EPYC).", "r²SCAN DFPT permittivity and Born charges with their ground state (22 atoms, 48 k-points, further k-points of its own for the field's response): 13 s on 16 vCPUs (AMD EPYC).", "phono3py and FourPhonon, phonon Boltzmann transport with three-phonon scattering and randomly sampled four-phonon processes, after a fit of force constants to given forces (22 atoms, 315 three-phonon q-points): 4.3 min on 16 vCPUs (AMD EPYC).", "Together these used 4.9 vCPU-hours."]}}